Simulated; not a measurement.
{"formula": "Ca3NiAu", "space_group": "C2/m", "property": "optical response and colour of a metal", "method": {"name": "r²SCAN", "program": "dft", "known_error": "In our tests on 21 metals, its reflectance near 633 nm missed the measured one by 4 percentage points in the median, but by 19 to 28 in copper, TiN and AuAl₂, and in an earlier test by 38 in VN."}, "notes": ["The spectrum is that of independent particles, without local fields or spin–orbit coupling. The free electrons' damping isn't calculated, but taken as 0.1 eV. The transitions between bands are smeared by 0.1 eV, and their lifetimes, which would smooth peaks and dips, are left out.", "A reflectance is a flat surface's at normal incidence, and the colour is that of its mirror reflection in daylight. They and ε are means over polarisations. The film is free-standing and has that mean ε, and the sunlight is AM1.5G. The sphere is far smaller than the wavelength, and a value for a range is a mean over photon energy.", "r²SCAN puts the filled d bands of Au too high, so any transitions from them begin too low, in a true metal by some tenths of an eV.", "The lowest plasmon is taken as the first energy at which ε₁ rises through zero with an ε₂ under 2, or under 5 if that zero is sharp. The strongest peak of energy loss can lie far higher. Over 8 eV ε₁ often grazes zero, so the plasmon can be many eV wide, and another zero could have counted. Its energy hasn't been tested against measurement."], "structure": {"cell": {"a": 15.811, "b": 4.023, "c": 8.306, "beta": 91.88}, "sites": [["Ca", "4i", 0.0548, 0, 0.1853], ["Ca", "4i", 0.242, 0, 0.8109], ["Ca", "4i", 0.3923, 0, 0.4372], ["Ni", "4i", 0.2209, 0, 0.4523], ["Au", "4i", 0.4029, 0, 0.073]], "relaxed_in": "r²SCAN", "starting_structure": "a calculated one from the Alexandria database"}, "values": {"unscreened_plasma_energy_of_free_electrons_eV": 2.77, "least_unscreened_plasma_energy_over_polarisations_eV": 2.64, "polarisation_of_plasmon_and_onset": "none, as they are those of the mean ε", "lowest_plasmon_eV": 10.42, "interband_onset_eV": null, "reflectance_percent": {"450 nm": 52, "550 nm": 56, "633 nm": 62, "650 nm": 63}, "permittivity_at_633_nm": {"ε1": -7.1, "ε2": 9.3}, "interband_ε2": {"0.5 eV": 73, "0.75 eV": 46, "1 eV": 33, "1.25 eV": 22, "1.5 eV": 16, "2 eV": 8.9, "3 eV": 5.0, "5 eV": 3.9}, "plasmonic_quality_−ε1/ε2_at_633_nm": 0.76, "colour_CIELAB": {"L*": 80, "a*": 0, "b*": 5, "C*": 5}, "sunlight_absorbed_by_an_opaque_piece_percent": 37, "daylight_through_a_10_nm_film_percent": 43, "width_of_hyperbolic_range_eV": 0.0, "absorption_of_a_small_sphere_in_water_um2_per_um3": {"400 to 700 nm": 38, "700 to 1350 nm": 6.4}, "mean_interband_ε2_from_800_to_2500_nm": 35}, "ground_state": {"method": "r²SCAN", "program": "dft", "energy_above_hull_meV_per_atom": 61, "magnetic_order": "none"}, "notes_on_the_results": {"notes": ["The free electrons' plasma energy is 2.77 eV (2.8 along b, 2.8 nearly perpendicular to the bc plane and 2.6 at 9° from c). The mean ε₁ first rises through zero at 4.48 eV, but with an ε₂ of 2.9 that is too damped to count as a plasmon. With such a loss a zero counts only if its width is under a fifth of its energy, and this one's width is 1.92 eV. The lowest zero that is sharp, or has little loss, is the plasmon at 10.42 eV.", "Up to 8 eV, the mean ε₂ of the transitions between bands has a local peak of 4.0 at 5.1 eV. It is already over 1 at 0.3 eV, the lowest energy that is looked at, so no onset is given. A clear window, in which it stays under 1 just above the plasmon, is looked for only where the plasmon lies under 5 eV.", "At 633 nm, depending on the polarisation, the reflectance runs from 58 to 64%, a contrast of 6 points.", "Between 0.5 and 5 eV, a small sphere of it in water absorbs with its most prominent peak at 3.48 eV, where its cross-section for each volume is 84 μm² per μm³ and ε is −2.1 + 3.2i for the polarisation that absorbs most. The sphere's plasmon needs ε₁ near −3.5 and a small ε₂.", "From 4.92 eV to 6.21 eV, ε₁ is negative for one polarisation and positive for another, and that is the widest of several such stretches. But to count as hyperbolic it has to be larger in size than ε₂ in both, and no such range is 0.05 eV wide. Within that stretch it comes nearest at 5.19 eV, where ε is −0.47 + 4.1i at 12° from a and 0.37 + 3.2i along b."]}, "run_times": {"this_property": ["r²SCAN single point with independent-particle optics (10 atoms, 270 k-points, 181 bands, k·p interpolation between the k-points): 67 s on 16 vCPUs (AMD EPYC)."]}}